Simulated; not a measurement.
{"formula": "Mn4NiIrAl2", "space_group": "P-4m2", "property": "Bader charges", "method": {"name": "r²SCAN, with Bader's analysis of the density", "program": "our DFT code", "known_error": "In our tests on over 100 crystals, our DFT code's and VASP's mean charges of an element differed by 0.01 e in the median, and by about 0.3 e at most, in perchlorates, where our DFT code's match a calculation with all the electrons."}, "notes": ["Sites are numbered by element in the order of the structure's list, and are given only where an element's atoms differ by 0.05 e or more.", "A Bader charge is not an oxidation state: in a salt it's usually smaller, and in an alloy it also counts how the atoms share the space.", "Our own script averages the atoms' charges, and gives any maximum of the density on a bond between two like atoms of a non-metal or metalloid to those atoms.", "Electrons between the atoms, as in an electride, count as an atom's unless the density has a maximum there.", "The values leave out spin–orbit coupling.", "The remaining notes are on the crystal's structure and ground state.", "A non-collinear magnetic order, of which none was calculated, may be lower.", "r²SCAN can give a metal moments that are too large, or that the real one lacks, and can choose the wrong order.", "r²SCAN's large moments on Mn made several metals' volumes over 5% too large in our tests."], "values": {"mean_charges_e": {"Mn": 0.26, "Ni": -1.26, "Ir": -2.8, "Al": 1.5}, "charges_of_unlike_sites_e": {"Mn1": -0.09, "Mn2": 0.18, "Mn3": 0.48}, "mean_basin_volumes_Å3": {"Mn": 12.4, "Ni": 16.4, "Ir": 25.7, "Al": 7.6}}, "structure": {"cell": {"a": 4.303, "c": 5.764}, "sites": [["Mn", "1a", 0, 0, 0], ["Mn", "1c", 0.5, 0.5, 0.5], ["Mn", "2g", 0, 0.5, 0.2352], ["Ni", "1b", 0.5, 0.5, 0], ["Ir", "1d", 0, 0, 0.5], ["Al", "2g", 0, 0.5, 0.7555]], "relaxed_in": "r²SCAN", "starting_structure": "a calculated one from the Open Quantum Materials Database"}, "ground_state": {"method": "r²SCAN", "program": "our DFT code", "energy_above_hull_meV_per_atom": 18, "magnetic_order": "ferrimagnetic"}, "run_times": {"this_property": ["Our DFT code, r²SCAN single point with Bader charges (8 atoms, 768 k-points, spin-polarised): 2.8 min on 4 vCPUs (Intel Xeon)."]}}